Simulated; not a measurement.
{"formula": "Sc3In", "space_group": "P6_3/mmc", "property": "electric field gradients and quadrupole couplings", "method": {"name": "r²SCAN", "program": "dft", "known_error": "In our tests on 74 crystals, none a known magnet or with a U, 83 quadrupole couplings lay typically 10% from the measured ones, but small ones can be far off, and in four salts with nearly degenerate d orbitals Fe's Mössbauer splittings were mostly 1.6 to 3 times too large."}, "notes": ["The gradients are for atoms at rest. Vzz is the tensor's principal value of largest size. A coupling is the size of eQVzz/h, for the isotope's tabulated quadrupole moment Q (Stone, IAEA, INDC(NDS)-0833, 2021).", "Spin–orbit coupling is left out, which can move the gradients at and beside In. In our tests it moved some heavy elements' by next to nothing, and Bi's in Bi₂Se₃ by over half.", "The gradients are those of the magnetic state, whose order, uneven filling of the orbitals or slight distortion can give a site a gradient or an asymmetry that the structure's symmetry forbids. Where it makes a site's atoms differ, the largest is given. An NQR line leaves out the hyperfine field of that order, which would split it.", "The remaining notes are on the crystal's structure and ground state.", "r²SCAN can give a metal moments that are too large, or that the real one lacks, and can choose the wrong order."], "caution": "Some of these results are doubtful; see the notes after them.", "values": {"sites": {"Sc": {"Vzz_1e21_V_per_m2": -0.79, "asymmetry": 0.65, "isotope": "45Sc", "quadrupole_coupling_size_MHz": 4.2, "highest_NQR_line_MHz": 0.861}, "In": {"Vzz_1e21_V_per_m2": 0.68, "asymmetry": 0.0, "Vzz_axis": "along c", "isotope": "115In", "quadrupole_coupling_size_MHz": 12.6, "highest_NQR_line_MHz": 2.11}}}, "structure": {"cell": {"a": 6.402, "c": 5.215}, "sites": [["Sc", "6h", 0.8307, 0.6614, 0.25], ["In", "2c", "1/3", "2/3", 0.25]], "relaxed_in": "r²SCAN", "starting_structure": "a measured one from the Crystallography Open Database"}, "ground_state": {"method": "r²SCAN", "program": "dft", "energy_above_hull_meV_per_atom": 0, "magnetic_order": "ferromagnetic"}, "notes_on_the_results": {"notes": ["By Löwdin's projections, In's p orbital along the axis of Vzz holds 1.03 electrons, and the two across it 1.02 each on average. These counts move charge from anions to cations, so they compare only between sites with like neighbours, and to about 0.03 electron. So small an imbalance says little about the gradient.", "At Sc, a coarser mesh of k-points may change the gradient by up to a quarter, or by 0.04 × 10²¹ V/m² where it is small.", "The remaining notes are on the crystal's structure and ground state.", "Learned potentials relaxed some other structures of this formula and put them higher, and DFT didn't calculate them, so one may still be lower."]}, "run_times": {"this_property": ["r²SCAN single point with electric field gradients, 2 runs (8 atoms, spin-polarised): 19 s (2,704 k-points) and 49 s (1,200 k-points) on 16 vCPUs.", "r²SCAN single point (8 atoms, 640 k-points, spin-polarised): 67 s on 4 vCPUs (AMD EPYC).", "Together these used 23 vCPU-minutes."]}}